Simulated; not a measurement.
{"material": "amorphous Si₇₃Y₂₂B₅ oxide", "family": "silicate glasses and oxynitrides", "design": {"base": "Si", "second": "Y", "second_percent": 22, "third": "B", "third_percent": 5, "fourth": null, "fourth_percent": 0, "nitrogen": 0}, "nominal_atomic_percent": {"B": 1.75, "O": 65.1, "Si": 25.48, "Y": 7.68}, "method": "One cell of this glass, which learned potentials quenched from the melt and DFT then relaxed. One cell's values scatter about the glass's. Springs kept the hot anions from pairing. So fast a quench leaves more disorder than a real glass has, and the composition may really crystallise or unmix. VASP then calculated the cells in r²SCAN+rVV10 at one k-point, without spin. A cell counts as relaxed if no force is over 0.15 eV/Å. A learned potential proposes how the ions follow a strain or a field, and directions in which it slides are pinned. That can leave one cell's modulus a fifth too high. The moduli are Voigt's averages, an upper bound. Neighbours are counted within 1.32 times the cation's usual distance to its three nearest anions, and their means are over the cations. The mean bond length averages each kind of bond's median. The formation energy is from the elements' crystals and molecules, whose runs had their own cutoff and k-meshes, with no correction. The electrons' responses are plain r²SCAN's. The spectrum is of independent electrons on a finer mesh, with the empty bands raised by HSE06's shift. Tauc's line is fitted where α is 30,000 to 200,000 per cm, and no gap is given where it ends well below the cells' lowest transitions. The index is at 633 nm, from ε∞ in a finite field, with that spectrum's dispersion.", "check_against_measurements": {"summary": "Against measurements on dense films and bulk glasses of oxides and oxynitrides, this method's mean error, and its root-mean-square error in a change, were: density 1% low and 5% (45 cases); Young's modulus 18% low and 21% (29 cases); index 1% high and 3% (34 cases); dielectric constant κ 3% low and 37% (76 cases); Tauc gap 13% low and 23% (31 cases, and 1 with no value). Over amorphous materials of all sorts, they were 1% high and 2% for 50 bond lengths, and 1% high and 13% for 53 coordination numbers. No formation energy or thermal conductivity was compared.", "properties": {"density": {"bar": "met", "least_change_taken_as_resolved": "12%"}, "Young's modulus": {"bar": "missed, with an error in a change of 21% (23% among films), against a bar of 11% and 64% for predicting no change", "least_change_taken_as_resolved": "26%"}, "refractive index": {"bar": "missed, with an error in a change of 4.1% among films, against a bar of 3.5% and 19% for predicting no change", "least_change_taken_as_resolved": "7%"}, "dielectric constant κ": {"bar": "missed, with an error in a change of 37% (45% among films), against a bar of 15% and 90% for predicting no change", "least_change_taken_as_resolved": "57%"}, "Tauc gap": {"bar": "missed, with an error in a change of 23%, against a bar of 9% and 39% for predicting no change", "least_change_taken_as_resolved": "26%"}, "mean bond length": {"bar": "missed, with an error in a change of 2.7% among films, against a bar of 2% and 22% for predicting no change", "least_change_taken_as_resolved": "4%"}, "mean coordination number": {"bar": "missed, with an error in a change of 13% (15% among films), against a bar of 10% and 69% for predicting no change", "least_change_taken_as_resolved": "17%"}}}, "atoms_in_the_cell": {"B": 2, "O": 67, "Si": 26, "Y": 8}, "density_g_per_cm3": 2.756, "youngs_modulus_gpa": 54.844, "mean_coordination": 4.361, "mean_bond_length_angstrom": 1.815, "formation_energy_ev_per_atom": -3.121, "static_dielectric_constant": 5.593, "refractive_index": 1.556, "tauc_gap_ev": 6.584, "bulk_modulus_gpa": 36.315, "shear_modulus_gpa": 21.968, "electronic_dielectric_constant": 2.387, "hse06_gap_between_levels_at_gamma_ev": 5.319, "failures": [], "structure_from_the_learned_potential": {"cubic_cell_side_angstrom": 11.548, "positions_angstrom": {"B": [[0.295, 3.892, 0.582], [10.177, 7.523, 11.433]], "O": [[7.655, 1.96, 9.853], [3.214, 9.368, 8.587], [2.842, 2.812, 1.583], [4.942, 4.643, 9.501], [0.682, 1.387, 6.26], [8.408, 9.862, 8.251], [6.253, 4.109, 5.303], [8.44, 4.448, 10.228], [2.601, 5.421, 2.53], [2.854, 8.072, 3.024], [4.759, 3.311, 7.226], [5.109, 9.045, 10.387], [5.143, 1.039, 2.146], [8.532, 2.677, 0.689], [10.163, 5.216, 3.019], [5.799, 10.281, 1.014], [9.131, 1.267, 7.665], [10.01, 7.326, 1.286], [0.968, 3.591, 10.976], [7.636, 5.714, 0.843], [6.811, 6.483, 9.975], [0.056, 0.047, 0.298], [6.719, 10.74, 3.402], [3.773, 2.31, 9.593], [5.796, 9.433, 7.913], [11.413, 2.912, 1.391], [6.3, 1.152, 5.159], [7.217, 10.324, 5.969], [11.195, 8.352, 11.111], [10.87, 8.729, 8.385], [6.373, 5.479, 7.536], [2.54, 0.889, 4.368], [4.002, 3.605, 3.855], [8.25, 5.691, 4.762], [3.336, 9.367, 0.762], [2.679, 4.408, 8.186], [7.301, 2.983, 7.479], [10.8, 5.815, 5.542], [0.115, 8.248, 5.806], [1.345, 3.266, 3.58], [6.09, 5.723, 3.021], [0.808, 1.402, 9.523], [8.743, 0.291, 4.527], [3.188, 0.743, 6.841], [1.45, 10.463, 5.846], [9.681, 3.468, 4.804], [1.33, 10.528, 9.817], [5.635, 3.939, 0.863], [10.349, 11.108, 9.472], [0.538, 7.1, 2.637], [11.51, 5.22, 0.798], [1.768, 6.44, 4.84], [1.452, 6.224, 9.8], [4.136, 11.518, 10.91], [1.569, 10.381, 2.39], [10.192, 2.564, 10.158], [4.664, 7.153, 8.624], [9.526, 10.595, 2.117], [10.75, 1.083, 3.408], [10.499, 10.612, 6.736], [10.84, 10.132, 4.254], [1.035, 6.329, 7.358], [4.169, 10.322, 3.086], [6.671, 0.357, 8.065], [7.536, 3.892, 2.893], [0.224, 4.007, 8.563], [9.285, 6.921, 10.614]], "Si": [[7.707, 1.608, 8.266], [4.59, 10.071, 11.509], [9.893, 11.231, 3.502], [10.019, 10.061, 8.256], [7.039, 10.383, 7.573], [9.748, 5.062, 4.629], [1.932, 0.492, 5.82], [8.693, 2.9, 10.682], [2.027, 6.724, 3.264], [1.341, 5.24, 8.568], [2.96, 9.549, 2.354], [3.971, 3.612, 8.689], [6.984, 4.904, 4.109], [5.699, 5.967, 8.943], [0.556, 6.708, 5.873], [10.947, 6.175, 1.957], [8.042, 5.885, 10.827], [11.518, 9.836, 5.709], [6.229, 4.003, 6.915], [6.627, 4.787, 1.727], [2.713, 3.813, 2.94], [0.155, 0.005, 10.244], [7.14, 11.42, 4.792], [5.48, 11.049, 2.414], [4.672, 8.76, 8.853], [0.154, 2.904, 9.756]], "Y": [[4.362, 2.002, 5.139], [9.583, 2.854, 2.505], [2.996, 0.184, 8.994], [1.158, 8.317, 9.304], [4.545, 2.166, 0.396], [10.217, 1.616, 5.924], [1.289, 1.366, 2.495], [11.308, 9.67, 1.369]]}}, "structure_relaxed_by_dft": {"cubic_cell_side_angstrom": 11.517, "positions_angstrom": {"B": [[0.23, 3.885, 0.596], [10.154, 7.528, 11.403]], "O": [[7.577, 1.957, 9.829], [3.211, 9.341, 8.525], [2.859, 2.801, 1.532], [4.908, 4.609, 9.509], [0.698, 1.411, 6.267], [8.406, 9.789, 8.229], [6.212, 4.116, 5.31], [8.389, 4.443, 10.192], [2.653, 5.44, 2.458], [2.85, 8.078, 3.031], [4.741, 3.31, 7.224], [5.081, 8.99, 10.336], [5.236, 1.043, 2.069], [8.446, 2.687, 0.698], [10.083, 5.223, 3.011], [5.806, 10.196, 1.001], [9.102, 1.201, 7.672], [9.98, 7.357, 1.298], [0.914, 3.561, 10.968], [7.654, 5.706, 0.872], [6.758, 6.481, 10.005], [0.072, 0.073, 0.305], [6.727, 10.698, 3.39], [3.768, 2.265, 9.563], [5.807, 9.327, 7.862], [11.309, 2.916, 1.421], [6.263, 1.141, 5.145], [7.225, 10.284, 5.946], [11.174, 8.363, 11.089], [10.883, 8.683, 8.35], [6.398, 5.434, 7.58], [2.534, 0.933, 4.338], [4.057, 3.609, 3.773], [8.209, 5.693, 4.783], [3.319, 9.34, 0.753], [2.632, 4.349, 8.199], [7.285, 2.919, 7.428], [10.78, 5.801, 5.514], [0.171, 8.212, 5.759], [1.383, 3.322, 3.526], [6.06, 5.753, 3.021], [0.784, 1.401, 9.484], [8.719, 0.333, 4.527], [3.199, 0.749, 6.81], [1.452, 10.457, 5.79], [9.631, 3.461, 4.8], [1.348, 10.504, 9.799], [5.61, 3.982, 0.847], [10.332, 11.049, 9.453], [0.54, 7.06, 2.64], [11.419, 5.219, 0.786], [1.801, 6.383, 4.809], [1.416, 6.195, 9.793], [4.155, 11.469, 10.866], [1.559, 10.377, 2.39], [10.117, 2.536, 10.139], [4.617, 7.09, 8.597], [9.501, 10.668, 2.105], [10.767, 1.094, 3.485], [10.485, 10.569, 6.709], [10.788, 10.068, 4.226], [1.058, 6.282, 7.326], [4.168, 10.345, 3.049], [6.64, 0.299, 8.062], [7.482, 3.896, 2.912], [0.166, 4.0, 8.548], [9.273, 6.902, 10.59]], "Si": [[7.672, 1.559, 8.251], [4.588, 10.018, 11.467], [9.879, 11.229, 3.524], [10.014, 10.009, 8.227], [7.036, 10.304, 7.55], [9.702, 5.058, 4.621], [1.938, 0.516, 5.791], [8.622, 2.895, 10.657], [2.048, 6.706, 3.235], [1.306, 5.212, 8.557], [2.954, 9.549, 2.347], [3.946, 3.584, 8.679], [6.933, 4.926, 4.12], [5.675, 5.933, 8.959], [0.589, 6.666, 5.841], [10.887, 6.172, 1.96], [8.021, 5.88, 10.814], [11.503, 9.795, 5.674], [6.224, 3.981, 6.92], [6.599, 4.81, 1.734], [2.759, 3.832, 2.867], [0.163, 0.006, 10.219], [7.126, 11.389, 4.782], [5.509, 11.016, 2.377], [4.655, 8.701, 8.798], [0.108, 2.888, 9.735]], "Y": [[4.351, 2.045, 5.119], [9.477, 2.784, 2.525], [3.013, 0.167, 8.951], [1.187, 8.29, 9.303], [4.582, 2.176, 0.352], [10.201, 1.644, 5.951], [1.289, 1.399, 2.468], [11.259, 9.673, 1.388]]}}, "run_times": ["melt and quench on the learned potential PET-MAD-S 1.6 (with VASP's single points, to correct its pressure), 6 runs (98 to 103 atoms): 6,426 to 7,910 s each on 4 vCPUs (AMD EPYC).", "r²SCAN+rVV10 relaxation in VASP, 6 runs (98 to 103 atoms): 232 to 1,391 s each on 16 vCPUs (AMD EPYC, Intel Xeon).", "r²SCAN response to a field in VASP, 4 runs (98 to 103 atoms): 1,070 to 2,372 s each on 16 vCPUs (AMD EPYC, Intel Xeon).", "r²SCAN response to a field in VASP (again, by damped steps, as the Born charges had missed their sum rule), 3 runs (103 atoms): 2,059 to 5,847 s each on 16 vCPUs (AMD EPYC).", "r²SCAN+rVV10 force constants in VASP, 4 runs (98 to 103 atoms): 565 to 871 s each on 16 vCPUs (AMD EPYC).", "r²SCAN+rVV10 elastic constants in VASP, 6 runs (98 to 103 atoms): 1,012 to 1,666 s each on 16 vCPUs (AMD EPYC).", "HSE06 levels in VASP, 4 runs (98 to 103 atoms): 246 to 375 s each on 16 vCPUs (AMD EPYC, Intel Xeon).", "r²SCAN optical spectrum in VASP, 4 runs (98 to 103 atoms): 413 to 1,272 s each on 16 vCPUs (AMD EPYC, Intel Xeon)."]}